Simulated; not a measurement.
{"formula": "Ag5PS4Cl2", "space_group": "Amm2", "property": "dielectric response", "method": {"name": "r²SCAN perturbation theory, at 0 K", "program": "dft", "known_error": "In our tests against measurements, in r²SCAN, electronic permittivities over 5, in transition metals' compounds, were typically 16% too high (12 crystals), and static ones under 20 in those compounds were 13% off (10, mostly measured at room temperature)."}, "notes": ["The indices and the reflectance, at normal incidence, hold well below the gap and above the vibrations, and the polarisability is by Clausius and Mossotti's relation. A single permittivity is a mean over directions, and the single index and the reflectance follow from the mean electronic permittivity. The principal indices are listed lowest first, and the birefringence is their spread.", "Tensors have x along a and y in the plane of a and b, and a Born tensor is that of the atom at its site's listed position, with a row for each direction of the field. An element's sites are numbered in the structure's order.", "The listed frequencies are harmonic, at Γ and transverse, with each degenerate set given once. Stability away from Γ wasn't calculated.", "The static permittivity is for a cell that keeps its shape, so it leaves out any part from a piezoelectric strain.", "The remaining notes are on the crystal's structure and ground state.", "r²SCAN puts Cu's and Ag's filled d levels too high, so such a compound's gap is typically 0.6 to 1.1 eV too narrow, and can close."], "structure": {"cell": {"a": 7.419, "b": 11.22, "c": 6.211}, "sites": [["Ag", "2a", 0, 0, 0], ["Ag", "8f", 0.2803, 0.1945, 0.4562], ["P", "2b", 0.5, 0, 0.0547], ["S", "4c", 0.272, 0, 0.2467], ["S", "4e", 0.5, 0.1463, 0.8524], ["Cl", "4d", 0, 0.1698, 0.7053]], "relaxed_in": "r²SCAN", "starting_structure": "a measured one from the Crystallography Open Database"}, "values": {"static_permittivity": 12.6, "electronic_permittivity": 5.7, "ionic_permittivity": 6.9, "refractive_index": 2.39, "principal_refractive_indices": [2.337, 2.362, 2.463], "birefringence": 0.126, "reflectance_below_the_gap": 0.168, "electronic_polarisability_Å3_per_formula_unit": 37.7, "static_permittivity_tensor": [[17.3, 0, 0], [0, 10.1, 0], [0, 0, 10.4]], "electronic_permittivity_tensor": [[5.58, 0, 0], [0, 6.06, 0], [0, 0, 5.46]], "born_charges_e": [{"site": "Ag1", "mean": 1.11, "tensor": [[1.08, 0, 0], [0, 1.17, 0], [0, 0, 1.08]]}, {"site": "Ag2", "mean": 1.16, "tensor": [[1.26, -0.07, -0.08], [0, 1.05, 0.03], [-0.06, -0.04, 1.17]]}, {"site": "P", "mean": 2.98, "tensor": [[2.76, 0, 0], [0, 3.63, 0], [0, 0, 2.56]]}, {"site": "S1", "mean": -1.48, "tensor": [[-1.9, 0, 0.81], [0, -1.23, 0], [0.73, 0, -1.31]]}, {"site": "S2", "mean": -1.42, "tensor": [[-0.69, 0, 0], [0, -2.16, 1.12], [0, 0.72, -1.4]]}, {"site": "Cl", "mean": -1.46, "tensor": [[-1.86, 0, 0], [0, -1.1, 0.1], [0, 0.07, -1.44]]}], "infrared_active_frequencies_cm-1": [22, 33, 36, 41, 42, 72, 77, 83, 86, 88, 109, 118, 138, 166, 189, 195, 199, 204, 212, 253, 272, 286, 292, 393, 480, 502, 510], "permittivity_that_each_adds": [2.98, 0.0, 0.03, 0.45, 0.08, 0.03, 0.01, 0.06, 0.45, 0.9, 0.48, 0.04, 0.35, 0.07, 0.11, 0.0, 0.16, 0.14, 0.06, 0.0, 0.0, 0.02, 0.03, 0.0, 0.22, 0.12, 0.11], "other_optical_frequencies_cm-1": [24, 42, 69, 156, 211, 264], "highest_polar_longitudinal_frequency_cm-1": 525}, "ground_state": {"method": "r²SCAN", "program": "dft", "energy_above_hull_meV_per_atom": 0, "magnetic_order": "none"}, "notes_on_the_results": {"notes": ["Of the 6.90 that the ions add to the mean permittivity, 2.98 comes from the vibration at 22 cm⁻¹ (kinetic energy 92% Ag) and 0.90 from that at 88 cm⁻¹ (71% Cl and 28% Ag). The polar vibrations' mean frequency, weighted by what each adds and taken over inverse squares, is 32 cm⁻¹.", "The lowest optical vibration's kinetic energy is 92% Ag, and the highest one's 62% P and 38% S."]}, "run_times": {"this_property": ["r²SCAN DFPT Γ-point phonons, permittivity and Born charges with their ground state (12 atoms, 72 k-points, further k-points of its own for the field's response): 57 s on 16 vCPUs (AMD EPYC).", "r²SCAN DFPT Γ-point phonons with their ground state (12 atoms, 240 k-points): 95 s on 16 vCPUs (AMD EPYC).", "Together these used 41 vCPU-minutes."]}}